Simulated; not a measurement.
{"formula": "Ba3CaIr2O9", "space_group": "C2/c", "property": "surface energy and work function", "of": {"face": "(1 3 0)", "termination": "3 O, with Ba3CaIr2O3 at 1.37 Å beneath it as cut"}, "method": {"name": "r²SCAN on a slab", "program": "dft", "known_error": "In our r²SCAN tests on four faces of Fe and Ni, work functions were 0.25 to 1.0 eV too low, and Fe's mean surface energy matched measurement; other magnets' are untested."}, "notes": ["The slab was started in the crystal's magnetic order, and no other was tried at the face.", "The surface stress is rough: in our test on one face of a metal, it went from 0.8 to 1.9 N/m with the mesh and the thickness.", "The moments are sizes, for each element's outermost atoms, however deep those lie. Each is within a sphere whose radius is about 0.4 of its atom's shortest bond, so a change in that bond at the face changes the value by that alone.", "The cut parts a slightly buckled plane of atoms, and a face that ends in the whole plane can have very different values.", "The cut breaks 26.9 Ba–O (2.91 to 3.06 Å) and 5.4 Ca–O (2.24 Å) bonds per nm², for the two new faces together.", "The slab is bare and stoichiometric. A learned potential (PET-OMat) chose its cut and starting positions, from which r²SCAN relaxed it. A reconstruction may have been missed, and no other thickness was tried.", "The values leave out spin–orbit coupling.", "The remaining notes are on the crystal's structure and ground state.", "The crystal's structure is within 0.1 Å of space group P6_3/mmc.", "Without a U, r²SCAN can turn an insulating oxide or halide with moments into a metal.", "The magnetic orders were compared without spin–orbit coupling, which is strong on Ir, and can change which is lowest.", "r²SCAN can give a metal moments that are too large, or that the real one lacks, and can choose the wrong order."], "caution": "Some of these results are doubtful; see the notes after them.", "structure": {"cell": {"a": 5.895, "b": 10.217, "c": 14.572, "beta": 90.3}, "sites": [["Ba", "4e", 0, -0.0001, 0.25], ["Ba", "8f", 0.001, 0.3333, 0.5863], ["Ca", "4a", 0, 0, 0], ["Ir", "8f", 0.0022, 0.3332, 0.1638], ["O", "4e", 0, 0.4886, 0.25], ["O", "8f", 0.0041, 0.1795, 0.0882], ["O", "8f", 0.2268, 0.4103, 0.4131], ["O", "8f", 0.2334, 0.2554, 0.2515], ["O", "8f", 0.2354, 0.4104, 0.09]], "relaxed_in": "r²SCAN", "starting_structure": "a calculated one from the Materials Project", "slab": {"atoms": 120, "thickness_A": 11.8, "surface_cell": {"a": 10.21, "b": 14.57, "gamma": 90.0}}}, "values": {"surface_energy_J_per_m2": 0.99, "work_function_eV": 4.19, "tensile_surface_stress_averaged_over_directions_N_per_m": 0.1, "outer_atoms_move_out_from_slab_middle_A": {"O": {"least": -0.24, "greatest": -0.09}}, "moment_within_spheres_of_topmost_atoms_μB": {"Ir": 0.48}, "their_moment_within_spheres_in_the_crystal_μB": {"Ir": 0.34}}, "ground_state": {"method": "r²SCAN", "program": "dft", "energy_above_hull_meV_per_atom": 8, "magnetic_order": "antiferromagnetic"}, "notes_on_the_results": {"notes": ["Those differ slightly, which adds to the error of any difference between the runs, and can by itself fail a check.", "The slab has a gap of 0.19 eV, at whose middle the Fermi level is taken.", "The remaining notes are on the crystal's structure and ground state.", "Another structure of this formula, one from the Materials Project in space group P-3m1, lies 5 meV per atom below the crystal.", "In its magnetic order, a distortion strains the crystal by up to 0.5% and shifts atoms by up to 0.06 Å, which is averaged out in the structure that is given.", "Spin–orbit coupling takes the ground state's density of states at the Fermi level from 0.22 to 0.52 per eV per atom. So large a change may come from a sharp peak, and is then unreliable.", "By the formula's charges, its Ir has four 5d electrons, and in an octahedron spin–orbit coupling usually leaves such an ion with no moment (J = 0). So the real crystal may well have no moments on Ir, and no order of them. In our tests K₂OsBr₆ and Ba₂YIrO₆ kept their moments even with the coupling, though both are really non-magnetic (Warzanowski et al., doi:10.1103/PhysRevB.108.125120, 2023; and Hammerath et al., arXiv:1707.06027, 2017)."]}, "run_times": {"this_property": ["The learned potential PET-OMat, first guess at the structure, which DFT may not use (60 atoms): 11 s on 4 vCPUs (AMD EPYC).", "The learned potential PET-OMat, screening and relaxations of candidate slabs, 7 runs: from 9 s (at most 96 atoms) to 6.4 min (at most 164 atoms, 4 faces) on 16 vCPUs, summing to 21 min.", "r²SCAN relaxation in a fixed cell, 3 runs (spin-polarised, cell with vacuum): from 6.4 min (60 atoms, 28 k-points, 9 steps) to 14 min (60 atoms, 28 k-points, 12 steps) on 16 vCPUs (AMD EPYC), summing to 31 min.", "r²SCAN relaxation in a fixed cell (120 atoms, 12 k-points, spin-polarised, cell with vacuum, 6 steps): 8.7 min on 32 vCPUs (AMD EPYC).", "r²SCAN single point, 8 runs (spin-polarised): from 5.5 min (60 atoms, 264 k-points) to 15 min (120 atoms, 20 k-points, cell with vacuum) on 16 vCPUs (AMD EPYC), summing to 60 min.", "r²SCAN single point with band energies, 2 runs (120 atoms, bands at 14 k-points, spin-polarised, cell with vacuum): 13 min (24 k-points) and 21 min (20 k-points) on 16 vCPUs (AMD EPYC).", "r²SCAN relaxation in a fixed cell, with its SCF unconverged (60 atoms, 28 k-points, spin-polarised, cell with vacuum): 22 min on 16 vCPUs (AMD EPYC).", "r²SCAN relaxation in a fixed cell (60 atoms, 28 k-points, spin-polarised, cell with vacuum, 14 steps): 3.9 h on 32 vCPUs (Intel Xeon).", "Together these used 174 vCPU-hours.", "These runs were for 5 cuts of its faces together."]}}